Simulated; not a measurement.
{"formula": "Ag4ZrSe4", "space_group": "I-42m", "property": "orbital make-up of the electronic states", "method": {"name": "r²SCAN+rVV10, with Löwdin's projections of the states", "program": "our DFT code", "known_error": "In our tests on 61 crystals, our DFT code and VASP agreed within 0.05 eV on a centre and 1 point on a share nine times in ten, but another choice of orbitals often changes a share by 10 to 60% of itself, and typically moves a centre by 0.1 eV, or by 0.3 for an early metal's d and 0.7 for a metal's p."}, "notes": ["Our DFT code projects the states on free atoms' orbitals, made orthogonal by Löwdin's method, and our own script averages over energy, so counts and shares are approximate.", "A shell's centre is the mean energy of the middle 80% of its filled states, over all its element's atoms, and its marks are the means around their 10% and 90% points. Its count includes its share of the bonds, so a formally empty shell has one too.", "Energies are from the valence-band top, and states are counted down to −12 eV, or −17 for Zr 4d and Se 4p. A shell may have gaps between its marks, so its centre is a mean and needn't be a level. Weight in a distant band can pull a mark far out, and the centre too.", "The shares of the highest filled and the lowest empty state are means over any states that are degenerate with them. Those within 0.3 eV can differ, since a flatter band nearby can outweigh that state.", "These states are calculated without spin–orbit coupling, which would split Se 4p.", "The remaining notes are on the crystal's structure and ground state.", "r²SCAN+rVV10 puts Cu's and Ag's filled d levels too high, so such a compound's gap is typically 0.6 to 1.1 eV too narrow, and can close."], "caution": "Some of these results are doubtful; see the notes after them.", "structure": {"cell": {"a": 6.235, "c": 11.824}, "sites": [["Ag", "4c", 0, 0.5, 0], ["Ag", "4e", 0, 0, 0.2642], ["Zr", "2a", 0, 0, 0], ["Se", "8i", 0.2375, 0.2375, 0.1251]], "relaxed_in": "r²SCAN+rVV10", "starting_structure": "a calculated one from the Alexandria database"}, "values": {"filled_shells": {"Ag 4d": {"electrons_per_atom": 9.8, "centre_eV": -3.52, "lower_mark_eV": -4.6, "upper_mark_eV": -1.7}, "Zr 4d": {"electrons_per_atom": 3.0, "centre_eV": null, "lower_mark_eV": null, "upper_mark_eV": -0.9}, "Se 4p": {"electrons_per_atom": 4.7, "centre_eV": -2.75, "lower_mark_eV": -4.7, "upper_mark_eV": -0.5}}, "shares_within_0.3_eV_of_the_valence_band_top_percent": {"Se 4p": 69, "Ag 4d": 26, "Zr 4d": 2, "the rest": 3}, "shares_within_0.3_eV_of_the_conduction_band_bottom_percent": {"Zr 4d": 9, "Se 4p": 2, "Ag 4d": 1, "the rest": 89}, "shares_of_the_highest_filled_state_percent": {"Se 4p": 72, "Ag 4d": 25, "the rest": 2}, "shares_of_the_lowest_empty_state_percent": {"the rest": 99}}, "ground_state": {"method": "r²SCAN+rVV10", "program": "our DFT code", "energy_above_hull_meV_per_atom": 80, "magnetic_order": "none"}, "notes_on_the_results": {"notes": ["Part of Zr 4d lies far down, among the s bands, which pull its lower mark down to −7.7 eV, and can pull its centre too, which comes out at −2.68 eV, so neither is given as a value.", "The rest of the states lies in shells that aren't named, such as most elements' outer s, or in no orbital, as between the atoms. At the conduction-band bottom it is so large that the named shells are a poor description. Most metals' empty p shells aren't projected on, so their neighbours' counts and shares take in part of that weight."]}, "run_times": {"this_property": ["Our DFT code, r²SCAN+rVV10 single point with density of states (9 atoms, 5×5×5 k-mesh, 10×10×10 k-mesh for the density of states): 24 s on 16 vCPUs (AMD EPYC)."]}}